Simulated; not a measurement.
{"formula": "Ba3Fe2RuO9", "space_group": "P6_3mc", "property": "Mössbauer parameters", "of": {"nucleus": "99Ru"}, "method": {"name": "r²SCAN", "program": "dft", "known_error": "In our tests its isomer shifts missed 11 measured ones by 0.06 mm/s on average, of a range of 1.9."}, "notes": ["The parameters are for atoms at rest. Velocities are for the γ ray of 89.4 keV. They are calculated without the U, on the structure and in the magnetic order that r²SCAN+U gave. The coupling is eQVzz, for the excited level's tabulated quadrupole moment Q of +231 mb (Stone, IAEA, INDC(NDS)-0833, 2021).", "The hyperfine field rests on the calculated magnetic order, leaves out its orbital and dipolar parts, which can be as large, and isn't given as a value. In our tests on two oxides, with parallel spins, it was 0.9 and 2.9 times the measured one.", "The isomer shift is against Ru metal, from the density at the nucleus by a straight line that is fitted to the measured shifts of 11 sites. Four of those are complex ions, which we calculated in salts of our own choice. We haven't compared this nucleus's calculated couplings with measured ones.", "The gradients are those of the magnetic state, whose order, uneven filling of the orbitals or slight distortion can give a site a gradient or an asymmetry that the structure's symmetry forbids.", "The gradient at Ru depends on how its open d shell is filled, which spin–orbit coupling, left out here, can change. In our tests on four salts of Fe with nearly degenerate d orbitals, the splittings were mostly 1.6 to 3 times too large.", "The remaining notes are on the crystal's structure and ground state.", "r²SCAN+U can choose the wrong magnetic order, or give one to a crystal that really has none."], "caution": "The crystal's structure or ground state is in some doubt; see the notes after the results.", "structure": {"cell": {"a": 5.742, "c": 14.094}, "sites": [["Ba", "2a", 0, 0, 0], ["Ba", "2b", "1/3", "2/3", 0.1564], ["Ba", "2b", "1/3", "2/3", 0.8409], ["Fe", "2a", 0, 0, 0.2418], ["Fe", "2b", "1/3", "2/3", 0.6044], ["Ru", "2b", "1/3", "2/3", 0.4091], ["O", "6c", 0.1711, 0.8289, 0.3352], ["O", "6c", 0.1657, 0.8343, 0.6698], ["O", "6c", 0.485, 0.515, 0.4956]], "relaxed_in": "r²SCAN+U (U = 2.5 eV on Fe)", "starting_structure": "a guess, made by putting other elements into another crystal's structure, and relaxing or resizing it with learned potentials"}, "values": {"sites": {"Ru": {"isomer_shift_mm_per_s": 0.2, "quadrupole_coupling_mm_per_s": -0.4, "Vzz_1e21_V_per_m2": -5.16, "asymmetry": 0, "Vzz_axis": "along c", "contact_hyperfine_field_T": null}}}, "ground_state": {"method": "r²SCAN+U", "program": "dft", "energy_above_hull_meV_per_atom": 0, "magnetic_order": "antiferromagnetic", "kind_of_order_is_decided_in_this_method": false}, "notes_on_the_results": {"notes": ["At Ru the calculation gives a contact hyperfine field of size 33.6 T.", "By Löwdin's projections, Ru's d orbitals hold 5.97 electrons, and dxy + dx²−y² − (dxz + dyz)/2 − dz² is −0.08, with z along the axis of Vzz. These counts move charge from anions to cations, so they compare only between sites with like neighbours, and to about 0.03 electron. A positive imbalance makes Vzz more positive, but uneven p orbitals, which aren't counted, often outweigh it.", "The remaining notes are on the crystal's structure and ground state.", "The magnetic order is undecided, since the lowest states are too close to rank with confidence.", "Against the structure on which the magnetic orders were first compared, the lowest one's relaxation shifts atoms by up to 0.06 Å.", "The electrons with a U may settle in several states, and this is the lowest that a search found in this cell.", "The ground state's Fermi level lies about 0.1 eV below a gap of about 0.7 eV, with 2 holes between them for every 30 atoms.", "The crystal comes out as a metal with its U, which suits insulators: a U favours moments, and an order of charges or orbitals that would open a gap can be missed.", "The ground state leaves out spin–orbit coupling, which is strong on Ru, and can change or remove the moments, and with them the order and any gap."]}, "run_times": {"this_property": ["r²SCAN single point (30 atoms, 32 k-points, spin-polarised): 91 s on 4 vCPUs (AMD EPYC).", "r²SCAN single point, 2 runs (30 atoms, 324 k-points, spin-polarised): 2.1 to 2.5 min each on 16 vCPUs (AMD EPYC).", "r²SCAN single point with electric field gradients, 2 runs (30 atoms, spin-polarised): 59 s (147 k-points) and 1.9 min (324 k-points) on 16 vCPUs (AMD EPYC).", "Together these used 2.1 vCPU-hours."]}}